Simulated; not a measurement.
{"formula": "Sc8Ag2Al", "space_group": "C2/m", "property": "altermagnetism and spin splitting", "method": {"name": "r²SCAN", "program": "dft", "known_error": "Its classing of a given order agreed with a second analysis for all 137 antiferromagnets in our tests, so it is as sure as the calculated order and structure."}, "caution": "The crystal's structure or ground state is in some doubt; see the notes after the results.", "values": {"is_altermagnet": false, "largest_spin_moment_within_a_sphere_μB": 0.16}, "structure": {"cell": {"a": 14.992, "b": 4.791, "c": 7.686, "beta": 118.34}, "sites": [["Sc", "4i", 0.0975, 0, 0.4533], ["Sc", "4i", 0.1823, 0, 0.9541], ["Sc", "4i", 0.3596, 0, 0.8074], ["Sc", "4i", 0.4378, 0, 0.2758], ["Ag", "4i", 0.281, 0, 0.3807], ["Al", "2a", 0, 0, 0]], "relaxed_in": "r²SCAN", "starting_structure": "a calculated one from the Alexandria database"}, "ground_state": {"method": "r²SCAN", "program": "dft", "energy_above_hull_meV_per_atom": 75, "magnetic_order": "antiferromagnetic", "kind_of_order_is_decided_in_this_method": false}, "notes_on_the_results": {"notes": ["In the calculated order, spins are parallel out to 4.79 Å, and opposed in all of the Sc1–Sc1 pairs at 4.90 Å and in all of the Sc4–Sc4 pairs at 5.38 Å. An element's sites are numbered as they come in the structure. The real crystal's pattern can be another.", "It isn't an altermagnet, since a translation takes one spin's atoms to the other's, which makes the two spins' bands the same at every k-point. None of the orders that were searched is one.", "The remaining notes are on the crystal's structure and ground state.", "The magnetic order is undecided, since the lowest states are too close to rank with confidence. DFT often gives a metal weak moments that the real one lacks, so this one's may not be real."]}}